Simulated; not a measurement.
{"property": "capture of carriers at a defect's level", "host": "monoclinic HfO₂", "formula": "HfO2", "space_group": "P2_1/c", "defect": "La on a site of Hf next to an interstitial H", "symbol": "La_Hf–H_i", "level": "(+1/0)", "series": ["Capture at the levels of La_Hf–H_i in monoclinic HfO₂", "Capture at the (+1/0) level of La_Hf in monoclinic HfO₂, alone and with a neighbouring defect", "Capture at the (+1/0) level of H_i in monoclinic HfO₂, alone and with a neighbouring defect"], "method": "Every value is calculated by DFT, and not measured, in our plane-wave PAW DFT code. Each is under its method's name: the screened hybrid HSE06; DD-r²SCAN, which is r²SCAN with a share of 1/ε∞ = 0.22 of unscreened exact exchange; the middle-range hybrid HISS; or plain r²SCAN, whose gap is too narrow. The cell has 144 sites, on r²SCAN's lattice, with one mean-value k-point and smooth cutoffs centred on 510 eV (HSE06 and HISS) and 540 eV (DD-r²SCAN and r²SCAN). Each charge's start came from a search of many sites, shapes and spins in r²SCAN and HSE06, on an earlier build. HSE06 relaxed those starts. To find two states that a downhill path joins, one charge's structure is then given the other charge and relaxed. Each method relaxed both states at those spins, and followed each along the line through the minima, with closed shells kept unpolarised. Lower electronic states were searched for at both minima's structures, and not at the other points. The points take a looser SCF tolerance than the default, which moved a test's energy by under 0.2 meV. Where the carrier leaves its orbital on the defect, the difference of the two curves is extended as a straight line. Levels have Kumagai and Oba's correction (Phys. Rev. B 89, 195205), and count from that method's own band edges. The ions beyond the cell are added, as a second vibration that a point charge displaces, to the relaxation energies, Huang–Rhys factors, light, barriers and cross-sections. Cross-sections follow Alkauskas, Yan and Van de Walle (Phys. Rev. B 90, 075202), on each method's anharmonic curves. All take HSE06's electron–phonon coupling with the bands within 26 meV of the edge, uncorrected for the cell's charge, and a point charge's Sommerfeld factor at HSE06's harmonic mean mass. That analysis is by our own code. There is no spin–orbit coupling, dispersion term, vibrational entropy or narrowing of the gap by vibrations.", "lab_check": {"result": "This kind missed most of the marks that were set before it was compared with measurements. Only its levels passed. The figures are HSE06's, mostly for Si, Ge and GaN, and no gate oxide or silicon nitride was checked.", "levels": "Passed in HSE06 and DD-r²SCAN, and missed in the other two. 55 of 57 were found, and missed by 0.13 eV on average (10% of the gap), and by up to 0.67. DD-r²SCAN's missed by 0.13, HISS's by 0.18 and r²SCAN's by 0.28. Differences within a host missed by 0.14 eV, which is 90% of their mean size, though those over 0.2 eV had the right sign in 93% of pairs. The only three in oxides (Ga₂O₃ and ZnO) were all about 0.4 eV too shallow (34 to 71% of their depth). HSE06's gaps of GaN and AlN are 8% too narrow, and the other hybrids' 5 to 16% too wide. Oxides' gaps may be further off.", "relaxation_energies": "Missed. 20 were too large by 0.17 eV on average (53% of the measured mean), as an offset and not a factor, and the other hybrids' were larger still. In GaN about 0.07 eV of that comes from how the measured ones are defined. Changes within a host were good to 28%, and those over 0.1 eV had the right sign in 96% of pairs. Ten phonon energies were 37% too low, largely as they leave out the ions beyond the cell.", "light": "Missed. All 16 energies were too low, by 0.45 eV on average (17%; DD-r²SCAN's missed by 12% and HISS's by 11%) and by up to 1.3 in ZnO, though changes over 0.2 eV within a host all had the right sign. Ten widths in GaN were within 11% on average, but their order was unreliable.", "cross_sections": "Missed badly. 30 of 44 got a value. The 16 that release under three times their relaxation energy were off by a median factor of 10, and by up to 10⁵. The other 14 were off by a median factor of about 6,000, and by up to 10¹⁰ or more, nearly all too low, as were all 7 at attractive centres.", "barriers": "Missed. The cross-sections' own had a value for only 11, which missed by 0.02 eV on average, or as much as their size. Of the 16 classical barriers on the curves, 8 were under 0.1 eV, and the rest were 0.12 to 2.3 eV. So a high barrier or a small cross-section here doesn't show that the real capture is slow."}, "known_error": "A random sample, of 69 levels of 25 defects, was repeated in HSE06 in a cell about twice as large, at one k-point. In gaps over 2 eV the levels moved by 0.3% of the gap on average, the relaxation energies by 1.5% of their mean and the barriers by 5% of theirs. In narrower gaps those were 1.3%, 7% and 27%, the last mostly in a few cases. Cross-sections typically moved under twofold, but at worst by over 10⁵ (in Ge). By the later, fuller set of those repeats, about one in nine distances between the minima, and one in seven Huang–Rhys factors, moved by 10% or more. Searching 26 crossings in all coordinates changed their barriers by about 20% of their mean, and lowered 5 by over 0.1 eV. In a small cell, VASP's HSE06 repeated 172 sums of the two relaxation energies to 0.3% of their mean in the wider gaps, and to 0.5% in the narrower. In one more it ended in another electronic state, and was 55% higher. A barrier that rests on an extended curve is rough. Searching 61 defects again, with three times the random moves, found a lower state at 7 of their 183 stable charges (4%).", "definitions": "Q is the mass-weighted distance along the straight line from the higher charge's minimum (x = 0) to the lower's (x = 1). A charge's relaxation energy is its energy at the other's structure above its own minimum. Its phonon energy is from the cell's curvature along Q about that minimum, and its Huang–Rhys factor counts the phonons in its relaxation. A barrier on the curves is the least classical energy at which the two states meet, with the carrier at its band's edge. Tunnelling or a crossing off the line can make a real activation energy far lower, and a repulsive centre's field adds to it. Marcus's is (released − λ)²/4λ, for the mean relaxation energy λ, where the two are within twofold. A capture is inverted if it releases more than the final charge's relaxation energy. Light's energies are vertical ones, between the level and that band's edge. They're given where they lie in the gap and both charges keep the carrier on the defect, and don't show that it glows. A width is at half height, for a Gaussian. It takes one vibration along the line for all those in the cell, and so is narrower than they would give wherever soft and stiff ones both take part. A cross-section is for direct capture by many phonons alone, into one final structure, and is the coefficient over √(3kT/m), with the density-of-states mass. It leaves out capture through excited or hydrogen-like states, other vibrations, Auger capture and light, so a real one can be far larger. The carrier is taken to be in its band, though many oxides trap holes by themselves. A host's atom between the sites, with an empty site beside it, has sometimes just swung aside by about 1 Å, with its bonds whole. A small v is a vacancy.", "notes_with_values_in_HSE06_unless_they_name_another_method": ["In this host HSE06 traps a hole with no defect, about 0.11 eV from its band's edge. So a defect binds one only by as much as its level is deeper than that.", "Some of these results are doubtful; see the notes after them."], "band_gap_eV": {"HSE06": 5.72, "DD-r²SCAN": 6.58, "HISS": 6.58, "r²SCAN": 4.59}, "level_above_valence_band_eV": {"HSE06": 0.58, "DD-r²SCAN": 1.01, "HISS": 0.99, "r²SCAN": -0.03}, "distance_between_the_minima_u½Å": {"HSE06": 3.57, "DD-r²SCAN": 3.69, "HISS": 3.61, "r²SCAN": 3.21}, "longest_move_of_an_atom_Å": {"HSE06": 0.21, "DD-r²SCAN": 0.22, "HISS": 0.22, "r²SCAN": 0.17}, "part_of_each_relaxation_energy_from_ions_beyond_the_cell_eV": 0.28, "states": [{"charge": 1, "net_spin_μB": 1, "structure_in_HSE06": "One La lies on a 7-fold site of Hf, with 7 O at 2.28 to 2.45 Å and 1 H at 2.85 Å. One H lies between the sites, with 1 O at 0.97 Å. Those two atoms are 2.85 Å apart.", "relaxation_is_a_rough_one_from_an_extended_curve_in": "HSE06, DD-r²SCAN and r²SCAN", "relaxation_energy_eV": {"HSE06": 1.06, "DD-r²SCAN": 1.2, "HISS": 1.27, "r²SCAN": 0.97}, "phonon_energy_meV": {"HSE06": 25, "DD-r²SCAN": 26, "HISS": 28, "r²SCAN": 20}, "Huang_Rhys_factor": {"HSE06": 34.0, "DD-r²SCAN": 39.0, "HISS": 39.0, "r²SCAN": 37.0}}, {"charge": 0, "net_spin_μB": 0, "structure_in_HSE06": "One La lies on a 7-fold site of Hf, with 7 O at 2.22 to 2.44 Å and 1 H at 2.86 Å. One H lies between the sites, with 1 O at 0.97 Å. Those two atoms are 2.86 Å apart.", "relaxation_energy_eV": {"HSE06": 1.54, "DD-r²SCAN": 1.62, "HISS": 1.72, "r²SCAN": 1.18}, "phonon_energy_meV": {"HSE06": 28, "DD-r²SCAN": 28, "HISS": 30, "r²SCAN": 27}, "Huang_Rhys_factor": {"HSE06": 48.0, "DD-r²SCAN": 51.0, "HISS": 52.0, "r²SCAN": 37.0}}], "electron_capture": {"reaction": "La_Hf–H_i(+1) + e⁻ → La_Hf–H_i(0)", "centre": "attractive", "energy_released_eV": {"HSE06": 5.14, "DD-r²SCAN": 5.57, "HISS": 5.59, "r²SCAN": 4.61}, "Marcus's_barrier_eV": {"HSE06": "over 2.5", "DD-r²SCAN": "over 2.5", "HISS": "over 2.5", "r²SCAN": "over 2.5"}, "emitted_light_eV": {"HSE06": 3.6, "DD-r²SCAN": 3.94, "HISS": 3.87, "r²SCAN": 3.43}, "its_width_at_0_K_eV": {"HSE06": 0.61, "DD-r²SCAN": 0.61, "HISS": 0.64, "r²SCAN": 0.56}, "doubts_on_the_cross_section": "In HSE06 the capture releases over three times its relaxation energy, where one vibration gives far too little, and other routes usually take over. An attractive centre often captures much faster through its hydrogen-like states.", "direct_multiphonon_cross_section_at_300_K_cm²": {"HSE06": "under 1e-24", "DD-r²SCAN": "under 1e-24", "HISS": "under 1e-24", "r²SCAN": "under 1e-24"}, "in_HSE06": {"coupling_eV_per_u½Å": 0.015, "coupling_taken_at": "La_Hf–H_i(+1)", "Sommerfeld_factor_at_300_K": 10.0}}, "hole_capture": {"reaction": "La_Hf–H_i(0) + h⁺ → La_Hf–H_i(+1)", "centre": "neutral", "energy_released_eV": {"HSE06": 0.58, "DD-r²SCAN": 1.01, "HISS": 0.99, "r²SCAN": -0.03}, "barrier_rests_on_an_extended_curve_in": "HSE06, DD-r²SCAN and r²SCAN", "barrier_on_the_curves_eV": {"HSE06": 0.07, "DD-r²SCAN": 0.01, "HISS": 0.02}, "Marcus's_barrier_eV": {"HSE06": 0.1, "DD-r²SCAN": 0.03, "HISS": 0.04, "r²SCAN": 0.28}, "absorbed_light_that_frees_the_carrier_eV": {"HSE06": 2.12, "DD-r²SCAN": 2.64, "HISS": 2.71, "r²SCAN": 1.16}, "direct_multiphonon_cross_section_at_300_K_cm²": {"HSE06": 4.6e-16, "DD-r²SCAN": 4.7e-15, "HISS": 2.9e-15, "r²SCAN": 1.5e-19}, "its_range_among_the_hybrids_in_decades": 1.0, "in_HSE06": {"coupling_eV_per_u½Å": 0.011, "coupling_taken_at": "La_Hf–H_i(+1)", "Sommerfeld_factor_at_300_K": 1.0, "coefficient_at_300_K_cm³_per_s": 3.1e-09, "cross_section_cm²": {"150 K": 3e-16, "450 K": 5.9e-16}, "its_activation_energy_near_300_K_eV": 0.02}}, "agreement_between_methods": {"the_level_lies": {"in the gap's lower half": "HSE06, DD-r²SCAN and HISS", "outside the gap": "r²SCAN"}, "the_lower_barrier_on_the_curves_is": {"the hole's": "HSE06, DD-r²SCAN, HISS and r²SCAN"}, "the_electron's_capture_is": {"inverted": "HSE06, DD-r²SCAN, HISS and r²SCAN"}, "the_hole's_capture_is": {"not inverted": "HSE06, DD-r²SCAN, HISS and r²SCAN"}, "range_of_λ_among_the_hybrids_as_percent_of_its_mean": 14}, "atoms_in_HSE06": {"orbital_that_takes_the_carrier": "By Löwdin's projections at x = 0.5 and one k-point, which can make like atoms differ, it has 40% on O5 (mostly p), 33% on O11 (mostly p) and 5% on La1 (mostly p), and 8% on the half of the atoms that is furthest from the defect.", "bonds_and_near_distances_that_change_most_Å_from_+1_to_0": ["O5–O11 2.09 → 2.41", "Hf5–O11 2.194 → 2.075", "Hf4–O13 2.094 → 2.212", "O11–Hf4 2.455 → 2.340", "O5–La1 2.337 → 2.223", "Hf3–O12 2.059 → 2.130", "Hf4–O5 2.049 → 1.985"], "columns": "atom | place at x = 0, in Å from the defect's middle | move to x = 1, in Å | moments at x = 0 and 1, in μB | Bader charges likewise", "nearest_atoms": ["La1 | -0.34 -1.38 0.04 | -0.08 0.03 0.00 | 0.04 0.00 | 2.21 2.19", "H1 | 0.34 1.38 -0.04 | 0.00 0.02 -0.01 | 0.00 0.00 | 0.61 0.61", "O1 | 0.71 0.63 -0.53 | -0.01 0.01 -0.01 | 0.00 0.00 | -1.34 -1.34", "O2 | 1.30 2.90 0.35 | 0.01 0.01 -0.01 | 0.00 0.00 | -1.37 -1.38", "O3 | -1.06 2.52 -1.34 | 0.00 0.01 0.00 | 0.00 0.00 | -1.41 -1.42", "O4 | -1.23 -2.83 -1.48 | -0.01 -0.01 -0.01 | 0.00 0.00 | -1.39 -1.40", "Hf1 | 2.65 1.48 -0.36 | 0.00 -0.02 -0.01 | 0.00 0.00 | 2.76 2.76", "O5 | 1.79 -2.25 0.43 | -0.20 0.02 -0.05 | 0.46 0.00 | -1.07 -1.36", "O6 | -1.63 -2.88 1.32 | -0.04 -0.01 0.02 | 0.00 0.00 | -1.39 -1.39", "O7 | 0.38 -0.53 2.13 | 0.00 0.01 0.01 | 0.01 0.00 | -1.34 -1.35", "O8 | -2.04 -0.05 1.13 | -0.06 0.03 0.03 | 0.01 0.00 | -1.40 -1.40", "O10 | -1.47 2.43 1.27 | 0.01 0.01 0.00 | 0.00 0.00 | -1.42 -1.42", "Hf2 | -0.01 1.03 -2.61 | -0.01 0.00 0.00 | 0.00 0.00 | 2.77 2.76", "Hf4 | 2.52 -3.94 -0.47 | -0.01 0.12 0.11 | 0.00 0.00 | 2.77 2.76", "O11 | 3.64 -2.69 1.32 | 0.11 -0.08 0.00 | 0.42 0.00 | -1.13 -1.40", "O12 | 2.72 -0.13 3.73 | 0.00 -0.02 -0.04 | 0.00 0.00 | -1.40 -1.41", "Hf5 | 4.26 -4.26 2.71 | 0.01 0.04 -0.03 | 0.02 0.00 | 2.77 2.77", "O13 | 3.57 -5.36 -1.59 | 0.00 0.01 0.02 | 0.00 0.00 | -1.41 -1.41"]}, "curves_in_HSE06": {"columns": "x | Q in u½Å | the cell's energy in eV above its own minimum, of La_Hf–H_i(+1) | of La_Hf–H_i(0). Brackets mark a point that the curve leaves out, as one charge's electrons are changing their state there or before it, and a dash one that wasn't obtained.", "points": ["-1.44 | -5.13 | 2.624 | (8.046)", "-1.09 | -3.89 | 1.423 | 5.865", "-0.74 | -2.65 | 0.622 | 3.988", "-0.39 | -1.40 | 0.163 | 2.489", "0.00 | 0.00 | 0.000 | 1.256", "0.25 | 0.89 | 0.059 | 0.699", "0.50 | 1.78 | 0.220 | 0.308", "0.75 | 2.67 | 0.453 | 0.076", "1.00 | 3.57 | (0.611) | 0.000", "1.34 | 4.77 | (0.739) | 0.138", "1.70 | 6.07 | (1.180) | 0.600", "2.07 | 7.39 | (1.958) | 1.402", "2.46 | 8.77 | (3.133) | 2.604"]}, "host_crystal": {"primitive_cell_Å": ["5.1136 0.0000 -0.0068", "0.0000 5.1816 0.0000", "-0.8647 0.0000 5.2237"], "supercell_matrix": [[-1, 2, -1], [1, 2, 1], [2, -1, -1]], "nearest_image_Å": 12.4, "means_over_directions_in_r²SCAN": {"optical_permittivity": 4.55, "static_permittivity": 17.6, "mean_longitudinal_optical_phonon_meV": 83}, "masses_of_one_band_and_valley_in_HSE06": {"electron": {"density_of_states": 1.6, "harmonic_mean": 1.3}, "hole": {"density_of_states": 3.1, "harmonic_mean": 2.7}}}, "notes_on_the_results": {"notes_with_values_in_HSE06_unless_they_name_another_method": ["This La_Hf–H_i(0) lies 0.05 eV above the lowest that was found at that charge. The level between the two charges' lowest states is at 0.53 eV from the valence band's edge.", "In r²SCAN the level lies outside the gap, so one of the two charges would give up its carrier to a band."]}, "run_times": ["HSE06 relaxation and search for lower electronic states in our DFT code, 3 runs (145 atoms): 29 to 32 s each on one H100.", "HSE06 in our DFT code: both charges' relaxations, the points of both curves, and the searches for lower electronic states (145 atoms): 247 s on one H100.", "HSE06 relaxation of the perfect supercell, and band edges in the primitive cell, in our DFT code (144 atoms): 19 s on one H200.", "HSE06 electron–phonon couplings with the band edges in our DFT code (145 atoms): 118 s on one H100.", "DD-r²SCAN in our DFT code: both charges' relaxations, the points of both curves, and the searches for lower electronic states (145 atoms): 313 s on one H100.", "DD-r²SCAN relaxation of the perfect supercell, and band edges in the primitive cell, in our DFT code (144 atoms): 17 s on one H200.", "HISS in our DFT code: both charges' relaxations, the points of both curves, and the searches for lower electronic states (145 atoms): 300 s on one H100.", "HISS relaxation of the perfect supercell, and band edges in the primitive cell, in our DFT code (144 atoms): 49 s on one H200.", "r²SCAN in our DFT code: both charges' relaxations, the points of both curves, and the searches for lower electronic states (145 atoms): 2,107 s on 32 vCPUs (AMD EPYC).", "r²SCAN relaxation of the perfect supercell, and band edges in the primitive cell, in our DFT code (144 atoms): 20 s on 32 vCPUs (AMD EPYC)."]}